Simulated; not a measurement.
{"series": "The residual resistivity of CoAl (CsCl type) with O between the sites", "what_changes": "their number", "about": "These values are gathered from the members' own records, and the series may have further members that aren't given here. A pair of members is compared in the methods that have both. The methods disagree on it if two put it in opposite orders, each by more than any stated margin, and it's otherwise too close to tell if one is within that margin. Signs are counted likewise. A percentage is null where the mean size is within the margin. Agreement between methods doesn't show that they're right.", "quantities": [{"quantity": "the residual resistivity, in µΩ·cm", "methods_and_checks": ["The Kubo–Greenwood formula on plane-wave DFT in VASP, with our own extrapolation from an added scattering rate η to none, in three random supercells of about 200 sites, with their atoms at rest after relaxations by a learned potential and then PBEsol. That potential alone chose the place between the sites. The cells' scatter leaves a value unsure by several per cent or more, in all the methods alike, so close members' order is unsure. We didn't calculate whether a crystal would hold so much disorder. We compared about 680 of our results with about 3 defects for each 100 sites, in PBEsol, with the dilute limit by another method and program, which they needn't match exactly. In hosts with ample carriers, about 530 defects with no spin gave a median of 0.99 times that limit, with four fifths between 0.78 and 1.22 times, and all between 0.3 and 2.5. Another 70 weak scatterers, whose limit is under 5 µΩ·cm, gave 0.8 to 2.3 times, and 34 that were run with spin 0.2 to 1.9. In semimetals and other hosts with few carriers, 46 gave 0.1 to 3.3 times. That leaves out the cases that we call unresolved and ten whose guests lay in another place, and no larger amount was compared. The functionals share these errors, so their spread is no bound on them. This method narrowly passed its lab check on crystals. r²SCAN (or PBEsol, for three with moments) was off by a factor of 1.32 on average, where our limit for passing is 1.35, against the measured residual resistivities of 21 crystals with 2 to 26% of vacancies or solutes. It gave 0.6 to 1.3 times the measured value, but 3.5 times for one nitride whose perfect crystal is unstable. It put in the right order all ten pairs that differ only in amount, and whose measured values differ by over 20%. None had interstitials or exchanged atoms, and none was of NiAl, TiN, Ru, Mo, Rh or Ir."], "members": [{"member": "2.8 for each 100 of all its sites", "PBEsol": 98.4, "LDA": 95.1}, {"member": "6.1 for each 100 of all its sites", "PBEsol": 167.0, "LDA": 164.0}, {"member": "11.8 for each 100 of all its sites", "PBEsol": 220.0, "LDA": 207.0}]}]}